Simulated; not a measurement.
{"formula": "Ni2Ti3V(PO4)6", "space_group": "P1", "property": "magnetic ground state among collinear orders", "method": {"name": "r²SCAN+U (U = 2.4 eV on Ni, 1.4 eV on Ti and 1 eV on V)", "program": "dft", "known_error": "On oxides and halides with a U in our tests, it told rightly whether a magnet has a net moment or is an antiferromagnet in 158 of 184, missed measured ordered moments by 0.3 μB on average, and gave an order to 10 of 11 that really have none. Its competing phases and elements may have used any of our builds. Put on one zero, their energies agreed within 0.13 meV per atom in nine of ten, but about one magnetic run in fifty ended in another state."}, "notes": ["The moments are spins alone, and a site's is that within a sphere whose radius is about 0.4 of its atom's shortest bond.", "A label such as Ni1 counts that element's sites, in the structure's order.", "In our tests on oxides, the gap in r²SCAN with a U missed measured ones by 0.5 eV on average, and was about as often too wide as too narrow.", "With a U, an order of the d orbitals can distort a crystal far more than it really does."], "caution": "Some of these results are doubtful; see the notes after them.", "structure": {"cell": {"a": 8.398, "b": 8.412, "c": 8.428, "alpha": 61.17, "beta": 61.32, "gamma": 61.31}, "sites": [["Ni", "1a", 0, 0, 0], ["Ni", "1a", 0.4992, 0.4997, 0.4976], ["Ti", "1a", 0.1419, 0.141, 0.14], ["Ti", "1a", 0.3542, 0.3547, 0.3521], ["Ti", "1a", 0.6451, 0.6446, 0.643], ["V", "1a", 0.858, 0.8611, 0.8586], ["P", "1a", 0.0473, 0.7477, 0.4564], ["P", "1a", 0.2484, 0.5464, 0.9491], ["P", "1a", 0.4579, 0.0466, 0.7463], ["P", "1a", 0.5466, 0.9514, 0.2482], ["P", "1a", 0.7484, 0.4583, 0.0448], ["P", "1a", 0.9506, 0.2487, 0.5443], ["O", "1a", 0.0109, 0.8111, 0.6124], ["O", "1a", 0.053, 0.9043, 0.2591], ["O", "1a", 0.092, 0.7434, 0.9438], ["O", "1a", 0.1125, 0.3218, 0.4905], ["O", "1a", 0.1811, 0.3917, 0.985], ["O", "1a", 0.2457, 0.5867, 0.4348], ["O", "1a", 0.2612, 0.0521, 0.9027], ["O", "1a", 0.3218, 0.491, 0.1109], ["O", "1a", 0.3919, 0.9871, 0.1807], ["O", "1a", 0.4099, 0.5648, 0.7524], ["O", "1a", 0.4391, 0.2443, 0.5852], ["O", "1a", 0.4906, 0.1127, 0.3222], ["O", "1a", 0.5112, 0.8864, 0.6718], ["O", "1a", 0.564, 0.7537, 0.4097], ["O", "1a", 0.5874, 0.438, 0.2423], ["O", "1a", 0.6137, 0.0092, 0.8132], ["O", "1a", 0.6733, 0.5113, 0.885], ["O", "1a", 0.7436, 0.9464, 0.0933], ["O", "1a", 0.7531, 0.4099, 0.5635], ["O", "1a", 0.8122, 0.6156, 0.0086], ["O", "1a", 0.887, 0.6728, 0.5085], ["O", "1a", 0.905, 0.2616, 0.0506], ["O", "1a", 0.9445, 0.0922, 0.7418], ["O", "1a", 0.9863, 0.1824, 0.3898]], "relaxed_in": "r²SCAN+U (U = 2.4 eV on Ni, 1.4 eV on Ti and 1 eV on V)", "starting_structure": "a calculated one from the Materials Project"}, "values": {"magnetic_order": "ferrimagnetic", "kind_of_order_is_decided_in_this_method": false, "net_moment_μB_per_formula_unit": 3.0, "magnetisation_T": 0.081, "site_moments_μB": {"Ni1": 1.76, "Ni2": 1.77, "Ti1": 0.66, "Ti2": 0.05, "V": -1.51}, "list_of_orders": [{"order": "spins opposed in none of the Ni1–V pairs at 2.87 Å, all of the Ni2–V pairs at 4.97 Å and 2/3 of the Ni2–Ti1 pairs at 4.98 Å", "energy_meV_per_magnetic_atom": -0.5}, {"order": "the ground state's order (spins opposed in all of the Ni1–V pairs at 2.87 Å, all of the Ni2–V pairs at 4.97 Å and none of the Ni2–Ti1 pairs at 4.98 Å)", "energy_meV_per_magnetic_atom": -0.4}, {"order": "spins opposed in none of the Ni1–V pairs at 2.87 Å, half of the Ni2–V pairs at 4.97 Å and 1/3 of the Ni2–Ti1 pairs at 4.98 Å", "energy_meV_per_magnetic_atom": -0.3}, {"order": "parallel spins", "energy_meV_per_magnetic_atom": 0}]}, "ground_state": {"method": "r²SCAN+U", "program": "dft", "energy_above_hull_meV_per_atom": 19}, "notes_on_the_results": {"notes": ["By their coarse meshes of k-points, the list's energies can be several meV off.", "The lowest orders that were compared lie within 1 meV per magnetic atom of each other, so in this method the crystal would order only below about 10 K, if at all, unless other pairs of spins couple more strongly.", "The crystal's structure is within 0.1 Å of space group R3.", "The crystal's relaxation began in space group R3 with 36 atoms in the primitive cell, and didn't keep that symmetry.", "The lowest calculated mixture of competing phases rests on the fitted energy of Ni, with which that metal's compounds are usually off by 0.1 eV for each of its atoms, and seldom by over 0.3. Alloys and other metal-rich compounds of Ni are left out in r²SCAN+U, and one of them might lower the mixture.", "The magnetic order is undecided, since the lowest states are too close to rank with confidence. One of them has opposed spins and no net moment, and the values are for another. Spins are opposed in all of the Ni1–V pairs at 2.87 Å and in none of the Ni1–Ti1 pairs at 2.88 Å.", "No state is clearly lower than this one, of those found from 37 collinear starts. The list's distances and energies, per magnetic atom, are from rougher runs with fewer k-points, on the structure relaxed from parallel spins. With the two compared states relaxed and with the full k-points, this state lies 0.4 meV per magnetic atom below parallel spins. In the rougher runs, an opposed order at −0.3 meV per magnetic atom has a gap in r²SCAN+U that is 0.06 eV wider than parallel spins'. The list leaves out further states, from −0.3 up. The atoms that count as magnetic here are all of the Ni, 1/3 of the Ti and all of the V.", "The electrons with a U may settle in several states, and this is the lowest that a search found in this cell. The orbitals with a U have less symmetry than the starting structure, and the atoms were free to follow. A run that starts from free atoms' orbitals, with high parallel spins, ends instead in a metal. That lies 5 meV per atom above the lowest state that a search of the orbitals finds, with both on a starting guess that a learned potential had relaxed and DFT hadn't."]}}